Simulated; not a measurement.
{"formula": "Ca2Pd4ZnSi3", "space_group": "P-4m2", "property": "optical response and colour of a metal", "method": {"name": "r²SCAN", "program": "dft", "known_error": "In our tests on 21 metals, its reflectance near 633 nm missed the measured one by 4 percentage points in the median, but by 19 to 28 in copper, TiN and AuAl₂, and in an earlier test by 38 in VN."}, "notes": ["The spectrum is that of independent particles, without local fields or spin–orbit coupling. The free electrons' damping isn't calculated, but taken as 0.1 eV. The transitions between bands are smeared by 0.1 eV, and their lifetimes, which would smooth peaks and dips, are left out.", "A reflectance is a flat surface's at normal incidence, and the colour is that of its mirror reflection in daylight. They and ε are means over polarisations. The film is free-standing and has that mean ε, and the sunlight is AM1.5G. The sphere is far smaller than the wavelength, and a value for a range is a mean over photon energy.", "The lowest plasmon is taken as the first energy at which ε₁ rises through zero with an ε₂ under 2, or under 5 if that zero is sharp. The strongest peak of energy loss can lie far higher. Over 8 eV ε₁ often grazes zero, so the plasmon can be many eV wide, and another zero could have counted. Its energy hasn't been tested against measurement."], "values": {"unscreened_plasma_energy_of_free_electrons_eV": 5.04, "least_unscreened_plasma_energy_over_polarisations_eV": 4.21, "polarisation_of_plasmon_and_onset": "across c", "lowest_plasmon_eV": 13.67, "interband_onset_eV": null, "reflectance_percent": {"450 nm": 57, "550 nm": 63, "633 nm": 68, "650 nm": 68}, "permittivity_at_633_nm": {"ε1": -11, "ε2": 12}, "interband_ε2": {"0.5 eV": 85, "0.75 eV": 54, "1 eV": 31, "1.25 eV": 19, "1.5 eV": 17, "2 eV": 11, "3 eV": 5.0, "5 eV": 5.3}, "plasmonic_quality_−ε1/ε2_at_633_nm": 0.95, "colour_CIELAB": {"L*": 84, "a*": 3, "b*": 7, "C*": 7}, "sunlight_absorbed_by_an_opaque_piece_percent": 31, "daylight_through_a_10_nm_film_percent": 41, "width_of_hyperbolic_range_eV": 0.0, "absorption_of_a_small_sphere_in_water_um2_per_um3": {"400 to 700 nm": 33, "700 to 1350 nm": 5.0}, "mean_interband_ε2_from_800_to_2500_nm": 37}, "structure": {"cell": {"a": 4.248, "c": 9.816}, "sites": [["Ca", "2g", 0, 0.5, 0.2516], ["Pd", "1a", 0, 0, 0], ["Pd", "1b", 0.5, 0.5, 0], ["Pd", "2g", 0, 0.5, 0.6333], ["Zn", "1c", 0.5, 0.5, 0.5], ["Si", "1d", 0, 0, 0.5], ["Si", "2g", 0, 0.5, 0.8752]], "relaxed_in": "r²SCAN", "starting_structure": "a calculated one from the Alexandria database"}, "ground_state": {"method": "r²SCAN", "program": "dft", "energy_above_hull_meV_per_atom": 24, "magnetic_order": "none"}, "notes_on_the_results": {"notes": ["The free electrons' plasma energy is 5.04 eV (5.4 across c and 4.2 along c). The plasmon is given for light polarised across c, where the crystal conducts best. That polarisation's ε₁ first rises through zero at 4.09 eV, but with an ε₂ of 5.0 that is too damped to count as a plasmon. With such a loss a zero counts only if its width is under a fifth of its energy, and this one's width is 3.42 eV. The lowest zero that is sharp, or has little loss, is the plasmon at 13.67 eV.", "For light polarised across c, the ε₂ of the transitions between bands is already over 1 at 0.3 eV, the lowest energy that is looked at, so no onset is given. A clear window, in which it stays under 1 just above the plasmon, is looked for only where the plasmon lies under 5 eV.", "At 633 nm, by axis, ε is −8.5 + 12i across c and −16 + 11i along c. Depending on the polarisation, it reflects 64% across c and 77% along c, a contrast of 13 points.", "Between 0.5 and 5 eV, a small sphere of it in water absorbs with its most prominent peak at 3.00 eV, where its cross-section for each volume is 67 μm² per μm³ and ε is −2.8 + 3.2i. The sphere's plasmon needs ε₁ near −3.5 and a small ε₂.", "From 5.62 eV to 7.51 eV, ε₁ is negative for one polarisation and positive for another, and that is the widest of several such stretches. But to count as hyperbolic it has to be larger in size than ε₂ in both, and no such range is 0.05 eV wide. Within that stretch it comes nearest at 5.75 eV, where ε is 0.35 + 5.4i across c and −0.38 + 6.1i along c."]}, "run_times": {"this_property": ["r²SCAN single point with independent-particle optics (10 atoms, 300 k-points, 75-point k-mesh for the optics, 145 bands, k·p interpolation between the k-points): 96 s on 4 vCPUs (AMD EPYC)."]}}